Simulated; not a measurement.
{"formula": "CePaTi2O8", "space_group": "I-4", "property": "band gap", "method": {"name": "HSE06, without phonons or spin–orbit coupling", "program": "dft", "known_error": "We have no test on such magnets, and in our tests on 44 magnetic insulators of 3d metals HSE06 missed the measured gap by 0.7 eV on average."}, "notes": ["The least direct gap is taken within one spin.", "Spin–orbit coupling, which is left out, may narrow this gap, as it does those of UO₃'s forms by 0.4 to 1.0 eV (Wei et al., 2025).", "Without it, HSE06's gaps for four of those are 0.3 to 1.3 eV wider than the measured ones.", "HSE06's band edges were sought on its k-mesh, at points where the ground state's bands lie at or near their edges, and where its own levels pointed to a narrower gap. So a place that symmetry doesn't fix is usually taken from those bands, and is only rough.", "HSE06 with spin–orbit coupling isn't set up here for magnets.", "Coordinates of k are in the reciprocal axes of the conventional cell.", "The remaining notes are on the crystal's structure and ground state.", "Few compounds of Pa have been made, so a missing competing phase is likelier than usual.", "r²SCAN leaves the 4f electron of trivalent Ce at the Fermi level, which can make an insulator a metal. A partly filled 4f shell has several states in r²SCAN, and a calculation can end in one that is up to 0.1 eV per atom above the lowest.", "The ground state's two gaps alone don't show whether spin–orbit coupling has inverted the bands.", "r²SCAN can choose the wrong magnetic order, or give one to a crystal that really has none."], "caution": "The crystal's structure or ground state is in some doubt; see the notes after the results.", "structure": {"cell": {"a": 5.183, "c": 11.198}, "sites": [["Ce", "2a", 0, 0, 0], ["Pa", "2c", 0, 0.5, 0.25], ["Ti", "2b", 0, 0, 0.5], ["Ti", "2d", 0, 0.5, 0.75], ["O", "8g", 0.1574, 0.2545, 0.4111], ["O", "8g", 0.1761, 0.7584, 0.8287]], "relaxed_in": "r²SCAN", "starting_structure": "a calculated one from the Alexandria database"}, "values": {"band_gap_eV": 1.69, "gap_type": "indirect", "valence_top_at": "zone-boundary point k = (0, 0, 1)", "conduction_bottom_at": "near k = (0.27, 0.37, 1)", "least_direct_gap_eV": 1.73, "least_direct_gap_at": "near k = (0.27, 0.37, 1)", "band_gap_with_spin_orbit_eV": null, "sizes_of_the_largest_moments_within_atomic_spheres_μB": {"Ce": 0.93}}, "ground_state": {"method": "r²SCAN", "program": "dft", "energy_above_hull_meV_per_atom": 53, "band_gap_eV": 0.06, "band_gap_with_spin_orbit_eV": 0.06, "magnetic_order": "ferromagnetic", "kind_of_order_is_decided_in_this_method": false}, "notes_on_the_results": {"notes": ["Both edges belong to the majority spin.", "The remaining notes are on the crystal's structure and ground state.", "The magnetic order is undecided, since the lowest states are too close to rank with confidence."]}, "run_times": {"this_property": ["HSE06 single point (12 atoms, 4×4×4 k-mesh, spin-polarised): 88 s on 16 vCPUs (Intel Xeon).", "HSE06 single point with band energies, 2 runs (12 atoms, 4×4×4 k-mesh, spin-polarised): 2.3 min (bands at 9 k-points) and 4.8 min (bands at 15 k-points) on 16 vCPUs.", "Together these used 2.3 vCPU-hours."]}}